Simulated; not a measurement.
{"formula": "Fr2RbH3", "space_group": "I4/mmm", "property": "electric field gradients and quadrupole couplings", "method": {"name": "r²SCAN+rVV10", "program": "dft", "known_error": "In our tests on 74 crystals, 83 quadrupole couplings of various elements lay typically 10% from the measured ones, and within 25% four times in five, though small ones can be far off."}, "notes": ["The gradients are for atoms at rest. Vzz is the tensor's principal value of largest size. A coupling is the size of eQVzz/h, for the isotope's tabulated quadrupole moment Q (Stone, IAEA, INDC(NDS)-0833, 2021). A site's number counts its element's sites in the structure's order.", "We haven't compared a gradient at Fr with measurement, so the known error doesn't cover it.", "Our tests had no ²H.", "The values leave out spin–orbit coupling.", "The remaining notes are on the crystal's structure and ground state.", "Nearly all the compounds of Fr from which the hull is built are copies of like elements' compounds, so a missing competing phase is likelier than usual.", "The gap in r²SCAN+rVV10 is typically 20 to 30% too narrow, by our tests."], "values": {"sites": {"Fr": {"Vzz_1e21_V_per_m2": 2.41, "asymmetry": 0.0}, "Rb": {"Vzz_1e21_V_per_m2": -2.14, "asymmetry": 0.0, "Vzz_axis": "along c (towards a neighbouring H)", "isotope": "87Rb", "quadrupole_coupling_size_MHz": 6.91, "highest_NQR_line_MHz": 3.46}, "H1": {"Vzz_1e21_V_per_m2": 0.026, "asymmetry": 0.0, "isotope": "2H", "quadrupole_coupling_size_MHz": 0.0018, "highest_NQR_line_MHz": 0.0013}, "H2": {"Vzz_1e21_V_per_m2": 0.0}}}, "structure": {"cell": {"a": 4.435, "c": 18.738}, "sites": [["Fr", "4e", 0, 0, 0.332], ["Rb", "2a", 0, 0, 0], ["H", "2b", 0, 0, 0.5], ["H", "4e", 0, 0, 0.1573]], "relaxed_in": "r²SCAN+rVV10", "starting_structure": "a guess, made by putting other elements into another crystal's structure, with its cell estimated from like compounds, by learned potentials and a fit to DFT's volumes"}, "ground_state": {"method": "r²SCAN+rVV10", "program": "dft", "energy_above_hull_meV_per_atom": 11, "magnetic_order": "none"}, "notes_on_the_results": {"notes": ["At H2, Vzz is under 0.005 in size, and is counted as zero."]}, "run_times": {"this_property": ["r²SCAN+rVV10 single point with electric field gradients (6 atoms, 243 k-points): 13 s on 4 vCPUs (Intel Xeon)."]}}